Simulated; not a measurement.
{"formula": "Mg2Mn(PO4)2", "space_group": "P2_1/c", "property": "electric field gradients and quadrupole couplings", "method": {"name": "r²SCAN+U (U = 1.7 eV on Mn)", "program": "dft", "known_error": "In our tests on 74 crystals, none a known magnet or with a U, 83 quadrupole couplings lay typically 10% from the measured ones, but small ones can be far off, and in four salts with nearly degenerate d orbitals Fe's Mössbauer splittings were mostly 1.6 to 3 times too large."}, "notes": ["The gradients are for atoms at rest. Vzz is the tensor's principal value of largest size. A coupling is the size of eQVzz/h, for the isotope's tabulated quadrupole moment Q (Stone, IAEA, INDC(NDS)-0833, 2021). A site's number counts its element's sites in the structure's order.", "The gradients are those of the magnetic state, whose order, uneven filling of the orbitals or slight distortion can give a site a gradient or an asymmetry that the structure's symmetry forbids. Where it makes a site's atoms differ, the largest is given. An NQR line leaves out the hyperfine field of that order, which would split it.", "The remaining notes are on the crystal's structure and ground state.", "In our tests on oxides of divalent Mn or Ni, the gap in r²SCAN with a U was mostly too narrow, by up to 1.8 eV.", "r²SCAN+U can choose the wrong magnetic order, or give one to a crystal that really has none."], "caution": "The crystal's structure or ground state is in some doubt; see the notes after the results.", "structure": {"cell": {"a": 5.096, "b": 8.413, "c": 8.976, "beta": 121.08}, "sites": [["Mg", "4e", 0.0126, 0.1406, 0.6071], ["Mn", "2a", 0, 0, 0], ["P", "4e", 0.3298, 0.6986, 0.2974], ["O", "4e", 0.1705, 0.6372, 0.7379], ["O", "4e", 0.1783, 0.5791, 0.1449], ["O", "4e", 0.2714, 0.6524, 0.4435], ["O", "4e", 0.3277, 0.2067, 0.1371]], "relaxed_in": "r²SCAN+U (U = 1.7 eV on Mn)", "starting_structure": "a calculated one from the Materials Project"}, "values": {"sites": {"Mg": {"Vzz_1e21_V_per_m2": 1.33, "asymmetry": 0.1, "isotope": "25Mg", "quadrupole_coupling_size_MHz": 6.4, "highest_NQR_line_MHz": 1.92}, "Mn": {"Vzz_1e21_V_per_m2": 3.77, "asymmetry": 0.49, "Vzz_axis": "at 79° to its shortest bond (to O)", "isotope": "55Mn", "quadrupole_coupling_size_MHz": 30.1, "highest_NQR_line_MHz": 8.66}, "P": {"Vzz_1e21_V_per_m2": -1.25, "asymmetry": 0.47}, "O1": {"Vzz_1e21_V_per_m2": 8.62, "asymmetry": 0.31, "isotope": "17O", "quadrupole_coupling_size_MHz": 5.33, "highest_NQR_line_MHz": 1.57}, "O2": {"Vzz_1e21_V_per_m2": 8.98, "asymmetry": 0.41, "isotope": "17O", "quadrupole_coupling_size_MHz": 5.56, "highest_NQR_line_MHz": 1.62}, "O3": {"Vzz_1e21_V_per_m2": 8.82, "asymmetry": 0.17, "isotope": "17O", "quadrupole_coupling_size_MHz": 5.46, "highest_NQR_line_MHz": 1.63}, "O4": {"Vzz_1e21_V_per_m2": 8.85, "asymmetry": 0.49, "isotope": "17O", "quadrupole_coupling_size_MHz": 5.48, "highest_NQR_line_MHz": 1.58}}}, "ground_state": {"method": "r²SCAN+U", "program": "dft", "energy_above_hull_meV_per_atom": 4, "magnetic_order": "antiferromagnetic"}, "notes_on_the_results": {"notes": ["By Löwdin's projections, Mn's d orbitals hold 5.19 electrons, and dxy + dx²−y² − (dxz + dyz)/2 − dz² is +0.02, with z along the axis of Vzz. These counts move charge from anions to cations, so they compare only between sites with like neighbours, and to about 0.03 electron. A positive imbalance makes Vzz more positive, but uneven p orbitals, which aren't counted, often outweigh it.", "The remaining notes are on the crystal's structure and ground state.", "In rougher runs, whose k-points may differ, another magnetic order has nearly the lowest one's energy, and a gap in r²SCAN+U that is about 0.3 eV narrower."]}, "run_times": {"this_property": ["r²SCAN+U single point with electric field gradients (26 atoms, 144 k-points, spin-polarised): 77 s on 16 vCPUs (Intel Xeon).", "r²SCAN+U single point (26 atoms, 144 k-points, spin-polarised): 69 s on 16 vCPUs (AMD EPYC).", "Together these used 39 vCPU-minutes."]}}